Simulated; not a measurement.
{"material": "amorphous SiO₂/largely crystalline HfO₂ with an oxide layer of 75% Ti and 25% Tc", "family": "dipole layers between amorphous silica and largely crystalline hafnia", "design": {"dopant": "Tc", "codopant": "Ti", "share": 75}, "added_cations_1e14_per_cm2": {"Tc": 1.81, "Ti": 5.44}, "method": "Learned potentials made this structure. NEP89 quenched the two films, and PET-MAD relaxed them, and then, with every mass set to 25 u, melted the middle of the stack at 5000 K, held it at 3200 K for 4.5 ps, cooled it to 1400 K in 9 ps and then to 100 K, and relaxed it. r²SCAN at 500 eV (PAW, Γ point, dipole correction) then relaxed it for up to 12 steps, towards 0.12 eV/Å. Atoms tagged 0 stayed where the potentials put them, and those tagged 2 moved as one body. The undoped stacks' and crystalline oxides' values were calculated beforehand in the DFT code, with the same PAW files. A threshold shift is the vacuum step of a blank, which is the same stack with a layer of HfO₂, less this stack's. In trials with Tc alone, no chain of bonds joined the silica to the hafnia in 8 of 11 cells. The shift of such a cell is that of two separate faces with the oxide between them, and not of a bonded gate stack.", "check_against_measurements": "This method missed its check: for six elements, differences between mean shifts were 0.32 V off, where 0.25 was allowed and predicting no change gives 0.44. That supports a large change's direction, and not its size. The other quantities are unchecked. No measured shift was compared for Tc. Measured with Ti alone, in other stacks: about +0.25 V for 1 nm of its oxide (Maeng et al., Applied Physics Letters 96, 082905, 2010).", "limits": "There is no silicon channel, gate metal or fixed charge, and the layer was put at the interface by hand. The potentials have no explicit long-range electrostatics. PET-MAD's energies favour large dipoles more than r²SCAN's do, so it probably exaggerates differences between layers. The slab's free faces can set its gap. The melt's height is fixed by an assumed volume for each oxide, which the added thickness mostly repeats.", "note": "This is one small glass. Its step scatters from glass to glass by 0.6 to 1.2 V, depending on the layer, so only the mean of many is a prediction. A state's shares are as the DFT code divides it among the atoms, and another division would give other shares.", "zero_of_the_shifts": "The blank only adds HfO₂ to HfO₂, which should shift nothing, yet its vacuum step lies 0.26 ± 0.05 V from that of the stack with no layer, for an unknown cause. So the zero of these shifts is unsure by about that much, and those from the blank were mostly more negative than the measured ones.", "threshold_shift_of_all_cells_V": {"mean": -0.349, "standard_error": 0.079, "cells": 114, "mean_from_the_stack_with_no_layer": -0.101}, "left_out_of_the_mean_because": "the gap was under 0.2 eV", "r2SCAN": {"vacuum_step_hafnia_less_silica_eV": -2.778, "slab_gap_eV": 0.031, "highest_filled_state_shares": {"O": 0.95, "Si": 0.05, "Hf": 0.0, "Tc": 0.0, "Ti": 0.0}, "lowest_empty_state_shares": {"O": 0.48, "Si": 0.01, "Hf": 0.01, "Tc": 0.49, "Ti": 0.01}, "threshold_shift_V": 1.152, "largest_force_left_eV_per_angstrom": 0.102, "dopants": {"Tc": {"effective_coordination_number": 3.78, "oxygen_bond_angstrom": 1.73, "share_of_its_oxygens_on_Si": 0.12, "share_of_its_oxygens_on_Hf": 0.12}, "Ti": {"effective_coordination_number": 3.93, "oxygen_bond_angstrom": 1.824, "share_of_its_oxygens_on_Si": 0.21, "share_of_its_oxygens_on_Hf": 0.42}}, "Si_O_Si_bridges": 45, "oxygens_on_one_Si": 6, "O_O_bonds": 0}, "structure_from_the_learned_potentials": {"cell_angstrom": [10.5, 10.5, 30.0], "elements": "O O O Si O Si Si Si O O O O O O Si O Si Si O O O O O O Si O Si O O Si Si Si O Si O O O Si Si O O O O O O O O Si O O O Si O Si O O O O O O Si O Si O Si O Si O Si O Si O O O O O O O Hf O O O O O O Hf Hf Hf O Hf O Hf O O Hf O O O O O O O O O O Hf O O Hf O O O O Hf O Hf Hf O O O O Hf O Hf O O Hf O O O Hf Hf O O Hf Hf Hf Hf O Hf Hf O O Hf Tc Ti Ti Ti O O O O O O O Ti O O O O O O Ti O O O O Ti O Tc O", "tags": "101000111111111001111000110001010101111100111011101011100000001001110000112112112122122211111222121211211222112211112222212112211111212222212221111111111111111111111111111", "positions_angstrom": [[5.73, 7.726, 11.527], [4.009, 0.845, 5.865], [0.876, 1.444, 11.277], [4.506, 9.771, 5.98], [3.148, 3.468, 6.332], [2.521, 4.906, 6.928], [3.413, 4.903, 9.86], [8.495, 3.04, 9.252], [5.017, 10.126, 12.43], [9.992, 5.875, 10.683], [8.906, 0.104, 16.786], [10.175, 9.191, 12.438], [2.172, 5.709, 10.471], [8.504, 7.175, 12.407], [4.696, 1.215, 12.548], [4.399, 2.02, 8.225], [7.486, 9.611, 6.171], [4.125, 1.99, 9.847], [3.088, 1.397, 12.693], [3.126, 0.711, 10.156], [7.507, 9.603, 12.224], [7.993, 0.663, 6.03], [10.472, 0.589, 6.414], [8.596, 8.468, 5.757], [6.049, 9.317, 11.511], [7.368, 6.043, 10.336], [9.773, 7.464, 6.313], [3.448, 8.718, 5.268], [9.188, 4.302, 8.442], [2.244, 0.641, 11.52], [3.411, 1.947, 6.927], [8.692, 6.796, 10.816], [0.634, 7.739, 5.423], [10.492, 2.72, 11.751], [2.069, 1.305, 7.585], [2.126, 9.594, 12.036], [1.139, 6.945, 12.465], [8.694, 8.715, 12.837], [0.908, 5.645, 11.44], [6.934, 3.181, 9.424], [2.666, 6.396, 6.22], [0.243, 10.16, 8.81], [8.904, 8.238, 10.034], [3.277, 3.337, 10.177], [0.836, 4.12, 11.98], [9.349, 5.873, 6.24], [5.946, 9.791, 9.956], [1.009, 8.458, 11.833], [0.937, 8.195, 10.238], [8.902, 1.745, 8.308], [5.176, 1.898, 11.141], [9.834, 4.478, 6.954], [4.78, 5.477, 10.493], [5.604, 1.268, 15.486], [9.299, 2.897, 10.702], [1.863, 9.152, 7.109], [10.144, 7.732, 7.89], [6.03, 9.548, 5.398], [9.42, 3.087, 6.148], [0.948, 4.583, 7.102], [9.185, 1.55, 6.708], [3.348, 5.159, 8.286], [5.859, 6.632, 10.316], [7.209, 9.273, 7.734], [2.166, 7.961, 5.994], [5.314, 1.71, 13.964], [10.278, 8.642, 9.204], [0.137, 2.58, 19.227], [1.078, 0.036, 7.47], [4.611, 9.432, 7.577], [5.838, 8.989, 8.532], [5.655, 7.423, 8.92], [0.541, 4.417, 20.975], [8.577, 6.336, 18.879], [1.63, 4.365, 24.679], [10.388, 8.176, 16.947], [6.094, 10.236, 15.676], [4.069, 0.856, 24.729], [9.682, 0.755, 19.549], [8.306, 4.244, 20.452], [1.666, 2.618, 22.722], [0.513, 10.134, 15.162], [1.629, 0.864, 24.676], [6.882, 7.859, 24.68], [8.214, 4.229, 17.668], [5.507, 4.359, 23.206], [0.259, 4.361, 23.204], [8.175, 6.108, 24.304], [0.561, 6.297, 19.162], [7.064, 2.564, 20.562], [2.606, 6.314, 16.173], [1.962, 6.104, 20.608], [3.366, 9.618, 19.11], [4.072, 4.358, 24.73], [5.507, 0.857, 23.207], [9.32, 0.86, 24.732], [1.947, 2.449, 15.566], [1.668, 9.609, 22.722], [8.077, 1.855, 18.76], [9.323, 4.36, 24.729], [10.112, 2.373, 13.307], [0.529, 7.916, 21.098], [9.638, 2.612, 22.914], [5.514, 2.632, 19.186], [8.549, 9.565, 19.161], [8.173, 9.607, 24.305], [9.643, 9.613, 22.916], [4.39, 2.607, 22.916], [7.155, 9.579, 20.631], [3.045, 4.211, 20.553], [6.917, 6.11, 22.72], [9.641, 6.11, 22.91], [3.026, 7.87, 20.887], [4.583, 4.516, 19.234], [8.32, 7.803, 20.915], [9.917, 4.551, 19.114], [8.172, 2.609, 24.306], [4.392, 9.606, 22.914], [6.918, 9.604, 22.723], [6.882, 4.362, 24.676], [1.631, 7.858, 24.673], [4.407, 0.858, 19.397], [1.668, 6.106, 22.717], [9.806, 7.966, 19.482], [5.825, 4.39, 21.05], [4.392, 6.107, 22.913], [0.256, 0.863, 23.206], [5.748, 0.776, 20.998], [0.537, 0.857, 21.104], [5.772, 7.927, 20.962], [1.953, 9.626, 20.64], [1.75, 2.593, 20.556], [9.323, 7.858, 24.726], [9.232, 6.085, 16.134], [0.259, 7.859, 23.201], [5.51, 7.857, 23.206], [2.923, 6.107, 24.302], [2.922, 2.609, 24.305], [4.072, 7.857, 24.73], [7.225, 6.048, 20.599], [2.923, 9.606, 24.304], [6.915, 2.608, 22.723], [6.879, 0.858, 24.676], [4.445, 7.857, 19.349], [4.305, 6.026, 15.592], [3.096, 2.66, 16.933], [0.365, 2.998, 14.831], [7.745, 6.089, 17.073], [4.739, 7.962, 17.267], [6.002, 5.735, 16.261], [3.981, 4.192, 17.283], [0.631, 4.813, 14.74], [4.58, 7.311, 14.567], [8.299, 0.86, 21.017], [6.738, 2.3, 16.0], [8.159, 2.538, 17.036], [4.092, 4.729, 14.561], [0.648, 4.486, 17.395], [3.354, 6.194, 19.085], [5.903, 9.751, 18.865], [2.809, 2.128, 18.698], [8.698, 8.796, 14.513], [0.656, 5.774, 16.228], [5.917, 6.092, 19.063], [7.517, 7.969, 16.972], [3.055, 0.941, 20.885], [9.66, 2.501, 16.059], [6.114, 9.055, 17.073], [0.541, 9.678, 19.177], [9.712, 9.392, 15.895], [4.376, 1.394, 16.586]]}, "structure_after_r2SCAN": {"cell_angstrom": [10.5, 10.5, 30.0], "elements": "O O O Si O Si Si Si O O O O O O Si O Si Si O O O O O O Si O Si O O Si Si Si O Si O O O Si Si O O O O O O O O Si O O O Si O Si O O O O O O Si O Si O Si O Si O Si O Si O O O O O O O Hf O O O O O O Hf Hf Hf O Hf O Hf O O Hf O O O O O O O O O O Hf O O Hf O O O O Hf O Hf Hf O O O O Hf O Hf O O Hf O O O Hf Hf O O Hf Hf Hf Hf O Hf Hf O O Hf Tc Ti Ti Ti O O O O O O O Ti O O O O O O Ti O O O O Ti O Tc O", "tags": "101000111111111001111000110001010101111100111011101011100000001001110000112112112122122211111222121211211222112211112222212112211111212222212221111111111111111111111111111", "positions_angstrom": [[5.694, 7.822, 11.533], [4.009, 0.845, 5.865], [0.814, 1.435, 11.346], [4.506, 9.771, 5.98], [3.148, 3.468, 6.332], [2.521, 4.906, 6.928], [3.367, 4.931, 9.862], [8.473, 3.048, 9.228], [5.075, 10.243, 12.456], [9.92, 5.876, 10.818], [8.814, 0.567, 16.735], [10.204, 9.212, 12.441], [2.071, 5.677, 10.439], [8.461, 7.289, 12.477], [4.666, 1.312, 12.487], [4.399, 2.02, 8.225], [7.486, 9.611, 6.171], [4.072, 2.018, 9.818], [3.058, 1.414, 12.666], [3.066, 0.75, 10.14], [7.536, 9.713, 12.106], [7.993, 0.663, 6.03], [10.472, 0.589, 6.414], [8.596, 8.468, 5.757], [6.046, 9.408, 11.484], [7.313, 6.08, 10.445], [9.773, 7.464, 6.313], [3.448, 8.718, 5.268], [9.188, 4.302, 8.442], [2.205, 0.653, 11.512], [3.411, 1.947, 6.927], [8.644, 6.838, 10.898], [0.634, 7.739, 5.423], [10.433, 2.732, 11.747], [2.069, 1.305, 7.585], [2.14, 9.598, 12.006], [1.176, 6.965, 12.472], [8.684, 8.849, 12.81], [0.873, 5.645, 11.488], [6.922, 3.216, 9.406], [2.666, 6.396, 6.22], [0.243, 10.16, 8.81], [8.894, 8.237, 10.05], [3.232, 3.364, 10.169], [0.813, 4.115, 12.066], [9.349, 5.873, 6.24], [5.907, 9.838, 9.926], [1.023, 8.465, 11.816], [0.92, 8.181, 10.23], [8.902, 1.745, 8.308], [5.142, 1.944, 11.073], [9.834, 4.478, 6.954], [4.693, 5.561, 10.539], [5.448, 1.672, 15.38], [9.29, 2.931, 10.668], [1.863, 9.152, 7.109], [10.144, 7.732, 7.89], [6.03, 9.548, 5.398], [9.42, 3.087, 6.148], [0.948, 4.583, 7.102], [9.185, 1.55, 6.708], [3.348, 5.159, 8.286], [5.814, 6.684, 10.353], [7.209, 9.273, 7.734], [2.166, 7.961, 5.994], [5.212, 2.017, 13.837], [10.259, 8.643, 9.202], [-0.155, 3.049, 19.042], [1.078, 0.036, 7.47], [4.611, 9.432, 7.577], [5.838, 8.989, 8.532], [5.655, 7.423, 8.92], [0.241, 4.865, 20.827], [8.289, 6.776, 18.722], [1.33, 4.841, 24.508], [10.135, 8.51, 16.908], [5.984, 10.665, 15.582], [3.769, 1.332, 24.558], [9.384, 1.216, 19.351], [7.993, 4.706, 20.292], [1.365, 3.094, 22.551], [0.434, 10.495, 15.17], [1.329, 1.341, 24.504], [6.582, 8.335, 24.508], [7.938, 4.699, 17.512], [5.206, 4.835, 23.034], [-0.042, 4.837, 23.032], [7.875, 6.584, 24.132], [0.263, 6.745, 19.061], [6.771, 3.029, 20.386], [2.288, 6.726, 15.956], [1.672, 6.563, 20.454], [3.07, 10.087, 18.954], [3.772, 4.834, 24.558], [5.206, 1.333, 23.035], [9.019, 1.337, 24.56], [1.764, 2.927, 15.403], [1.367, 10.085, 22.55], [7.776, 2.335, 18.595], [9.022, 4.836, 24.558], [9.916, 2.448, 13.279], [0.222, 8.416, 20.928], [9.338, 3.088, 22.742], [5.214, 3.098, 19.032], [8.249, 10.028, 19.018], [7.873, 10.084, 24.134], [9.343, 10.089, 22.744], [4.09, 3.084, 22.745], [6.865, 10.046, 20.471], [2.737, 4.67, 20.38], [6.616, 6.586, 22.549], [9.341, 6.586, 22.739], [2.722, 8.34, 20.719], [4.281, 4.984, 19.065], [8.019, 8.262, 20.741], [9.618, 5.026, 18.962], [7.872, 3.086, 24.135], [4.091, 10.083, 22.742], [6.618, 10.08, 22.551], [6.581, 4.838, 24.505], [1.331, 8.334, 24.502], [4.12, 1.319, 19.222], [1.367, 6.582, 22.546], [9.509, 8.421, 19.291], [5.51, 4.872, 20.882], [4.092, 6.583, 22.742], [-0.045, 1.339, 23.035], [5.447, 1.242, 20.832], [0.232, 1.326, 20.925], [5.468, 8.389, 20.797], [1.645, 10.098, 20.462], [1.448, 3.057, 20.374], [9.023, 8.334, 24.554], [8.868, 6.521, 15.877], [-0.042, 8.335, 23.03], [5.21, 8.333, 23.035], [2.622, 6.583, 24.13], [2.621, 3.085, 24.133], [3.771, 8.333, 24.558], [6.924, 6.52, 20.418], [2.623, 10.082, 24.132], [6.615, 3.084, 22.552], [6.578, 1.334, 24.505], [4.136, 8.323, 19.182], [3.99, 6.474, 15.384], [2.915, 3.09, 16.754], [0.15, 3.366, 14.657], [7.434, 6.521, 16.884], [4.452, 8.438, 17.111], [5.707, 6.224, 16.047], [3.745, 4.652, 17.094], [0.256, 5.197, 14.547], [4.234, 7.78, 14.38], [8.005, 1.338, 20.839], [6.52, 2.777, 15.862], [7.949, 3.013, 16.879], [3.823, 5.182, 14.339], [0.289, 5.023, 17.227], [3.056, 6.655, 18.93], [5.613, 10.2, 18.73], [2.539, 2.614, 18.508], [8.585, 9.137, 14.461], [0.29, 6.222, 15.988], [5.621, 6.547, 18.882], [7.275, 8.408, 16.916], [2.756, 1.425, 20.701], [9.475, 2.953, 15.947], [5.871, 9.486, 16.963], [0.252, 10.15, 18.998], [9.569, 9.799, 15.844], [4.203, 1.793, 16.471]]}, "run_times": ["melt and quench of 2 cells with the learned potential PET-MAD, 64 runs (171 atoms): 2,274 to 5,690 s each on 4 vCPUs (AMD EPYC, Intel Xeon).", "r²SCAN relaxation, 128 runs (171 atoms): 137 to 883 s each on 16 vCPUs (AMD EPYC, Intel Xeon).", "HSE06 single point, 3 runs (171 atoms): 1,009 to 1,162 s each on 16 vCPUs (AMD EPYC)."]}